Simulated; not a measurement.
{"formula": "BiSbSe3", "space_group": "Pnma", "property": "self-trapping of a carrier as a small polaron", "of": {"carrier": "electron"}, "method": {"name": "r²SCAN+rVV10 supercell at one k-point, searched from several distortions in PBEsol, with the carrier's self-interaction avoided by taking its energy from an orbital of the distorted, neutral cell and its forces from a run with a twentieth of it", "program": "VASP 6.6.1, with our DFT code for the permittivities", "known_error": "In 34 cases in oxides and halides, of which only three were free holes, it agreed with measurement on whether a carrier traps itself."}, "notes": ["A starting distortion around a single atom was calculated for Bi and Sb, and for no other element.", "Only a few of the crystal's bonds and sites were distorted, so a trap elsewhere isn't ruled out.", "The values leave out spin–orbit coupling.", "The remaining notes are on the crystal's structure and ground state.", "The ground state's band edges weren't searched for again with spin–orbit coupling, so its gap with that may be too wide. The ground state's two gaps alone don't show whether spin–orbit coupling has inverted the bands.", "Without spin–orbit coupling, the gap in r²SCAN+rVV10 of a compound of Pb, Bi or Po can be far wider than the real one, as it is in PbTe and Bi₂Te₃.", "With spin–orbit coupling a gap in r²SCAN+rVV10 is usually too narrow, unless the bands are inverted, so it needn't be nearer the real one than the gap without."], "values": {"trapping_energy_eV": 0.0}, "structure": {"cell": {"a": 11.902, "b": 4.065, "c": 11.578}, "sites": [["Bi", "4c", 0.0098, 0.25, 0.1671], ["Sb", "4c", 0.3517, 0.25, 0.9546], ["Se", "4c", 0.0543, 0.25, 0.6293], ["Se", "4c", 0.2105, 0.25, 0.3049], ["Se", "4c", 0.3728, 0.25, 0.5556]], "relaxed_in": "r²SCAN+rVV10", "starting_structure": "a calculated one from the Materials Project"}, "ground_state": {"method": "r²SCAN+rVV10", "program": "our DFT code", "energy_above_hull_meV_per_atom": 5, "magnetic_order": "none"}, "notes_on_the_results": {"notes": ["The supercell has 60 atoms, and its images lie 11.6 Å apart. In that cell, at one mean-value k-point, away from Γ, VASP relaxed four starting distortions with PBEsol, in which none bound the electron, and then the likeliest of them with r²SCAN+rVV10. In r²SCAN+rVV10, at that k-point, the undistorted cell's lowest empty orbital is 49% on Bi, 35% on Se and 17% on Sb, counting only what lies within spheres about the atoms, which would miss much of it if it is s-like.", "No self-trapped electron was found. From the likeliest starting structure it spread too far to count as localised in both functionals, even when the forces that it exerts on the atoms were artificially increased. So the trapping energy is given as 0. A large polaron, wider than the cell, isn't ruled out."]}, "run_times": {"this_property": ["Our DFT code, r²SCAN single point (20 atoms, 20 k-points): 20 s on 4 vCPUs (Intel Xeon 6975P-C).", "Our DFT code, r²SCAN single point (20 atoms, 84 k-points): 15 s on 16 vCPUs (AMD EPYC).", "Our DFT code, r²SCAN single point with band energies, 3 runs (20 atoms, 20 k-points): from 13 s (bands at 22 k-points) to 21 s (bands at 54 k-points) on 16 vCPUs (AMD EPYC), summing to 50 s.", "Our DFT code, r²SCAN single point with band energies, 2 runs (20 atoms, 20 k-points): 18 s (bands at 10 k-points) and 26 s (bands at 4 k-points) on 4 vCPUs (AMD EPYC).", "Our DFT code, r²SCAN DFPT Γ-point phonons, permittivity and Born charges with their ground state (20 atoms, 40 k-points, further k-points of its own for the field's response): 49 min on 4 vCPUs (AMD EPYC 7R43)."]}}